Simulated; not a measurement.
{"material": "amorphous La₆₀Ga₄₀ oxide", "nominal_atomic_percent": {"Ga": 16.0, "La": 24.0, "O": 60.0}, "how_its_cells_were_made": "The learned potential PET-MAD-S 1.6 cooled 6 melts of about 100 atoms (starting temperature 3300 to 3900 K) at 72 to 85 K/ps, with its pressure corrected to DFT's, to 45% of their starting temperature, and then to 300 K in a few ps. VASP, in r²SCAN+rVV10 without spin, then relaxed each glass's atoms and volume at 0 K. Springs kept the hot anions from pairing. So fast a quench leaves more disorder than a real glass has, and the composition may really crystallise or unmix.", "cell": "Number 5 of 6. One cell's values scatter about the glass's.", "atoms_in_the_cell": {"Ga": 16, "La": 24, "O": 60}, "structure": {"method": "A learned potential's quench, last relaxed in r²SCAN+rVV10 by our DFT code.", "cubic_cell_side_angstrom": 11.473, "positions_angstrom": {"Ga": [[2.46, 6.31, 4.31], [5.66, 7.67, 8.63], [0.59, 10.62, 1.55], [2.88, 5.94, 1.0], [3.48, 6.13, 9.48], [6.89, 5.72, 4.85], [6.11, 9.11, 5.09], [0.09, 8.77, 4.58], [5.91, 6.07, 0.02], [2.33, 3.49, 9.36], [6.03, 2.13, 6.63], [0.45, 0.21, 4.49], [6.7, 10.05, 0.54], [3.47, 0.62, 8.5], [6.22, 1.06, 2.19], [9.26, 1.99, 9.34]], "La": [[8.04, 4.86, 8.22], [9.04, 8.2, 6.83], [8.84, 3.21, 4.57], [8.37, 11.26, 4.9], [0.14, 7.1, 1.54], [8.51, 4.76, 1.25], [3.33, 1.21, 0.91], [8.31, 8.19, 2.83], [0.07, 3.58, 0.19], [9.33, 0.81, 1.23], [2.8, 8.75, 6.94], [3.73, 0.7, 4.8], [6.75, 10.86, 8.52], [0.93, 3.17, 3.5], [0.31, 6.54, 9.54], [3.65, 9.07, 2.65], [4.65, 4.11, 3.12], [3.89, 4.52, 6.73], [5.78, 2.76, 10.26], [0.18, 2.23, 7.13], [11.38, 10.35, 9.45], [8.65, 8.1, 10.5], [0.17, 5.81, 6.26], [3.58, 9.29, 10.56]], "O": [[4.31, 9.38, 5.07], [4.81, 9.27, 8.33], [11.12, 11.27, 0.11], [3.0, 2.33, 2.85], [6.85, 9.94, 3.6], [1.43, 10.13, 4.75], [1.59, 1.48, 5.24], [10.44, 5.54, 11.27], [10.41, 0.88, 5.28], [4.48, 6.49, 7.85], [4.91, 0.65, 7.21], [4.56, 5.17, 0.88], [7.17, 9.86, 6.44], [2.55, 2.15, 8.02], [2.43, 6.63, 6.13], [11.01, 3.78, 5.35], [9.71, 9.18, 4.65], [10.58, 0.86, 8.75], [7.4, 7.23, 8.49], [7.29, 6.91, 0.87], [2.45, 4.49, 4.63], [0.08, 8.28, 6.5], [7.8, 1.37, 3.12], [6.7, 9.43, 10.27], [5.15, 5.41, 5.08], [9.64, 6.37, 2.43], [2.36, 7.71, 9.12], [1.25, 4.49, 8.12], [7.22, 4.64, 3.31], [11.01, 8.36, 10.75], [0.73, 7.04, 4.02], [10.04, 6.39, 8.01], [1.43, 4.96, 1.78], [0.29, 0.63, 2.67], [6.03, 3.55, 7.76], [2.28, 10.65, 8.59], [3.99, 4.27, 9.33], [9.2, 9.59, 8.7], [2.11, 5.42, 10.68], [3.57, 6.65, 2.94], [4.96, 2.59, 5.16], [4.41, 0.63, 10.11], [8.47, 9.62, 0.98], [11.44, 9.21, 2.52], [6.99, 4.77, 10.62], [7.49, 1.53, 9.24], [2.5, 7.75, 0.76], [7.69, 1.66, 6.09], [7.13, 7.54, 4.92], [4.89, 7.11, 10.34], [2.38, 10.53, 1.06], [5.46, 2.53, 1.31], [8.28, 5.14, 5.9], [9.43, 2.49, 11.14], [10.17, 3.16, 2.26], [4.7, 0.16, 2.76], [6.95, 0.39, 0.62], [1.91, 2.49, 10.84], [9.8, 3.41, 8.3], [5.09, 9.35, 0.99]]}}, "density": {"method": "The volume that VASP's r²SCAN+rVV10 gave after the learned potential's quench.", "known_error": "It was 4% from the measured density (root mean square) in 45 oxide glasses and dense films.", "g_per_cm3": 5.95}, "thermal_conductivity": {"method": "Calculated by the harmonic theory of Allen and Feldman, in r²SCAN+rVV10 without spin, by our plane-wave PAW DFT code. That relaxed the cell's atoms again at its volume, to 0.003 eV/Å, and found its force constants by perturbation theory, at 500 eV and Γ. They were interpolated to 4×4×4 wavevectors, with the long-ranged forces of the Born charges. A mode's diffusivity sums its couplings to the others by the heat flux, and we gave that sum's delta function a Gaussian's standard deviation of 0.88 meV, which is four spacings of the lower half of the modes. The modes have Bose–Einstein statistics, and the structure is frozen at every temperature. Anharmonicity, the long free paths of sound waves, any electrons' heat and a film's interfaces are left out.", "known_error": "It usually reads low, and it failed its check on films. For about 55 bulk oxide glasses at room temperature, it gave a median 0.8 of the measured value, and 0.65 to 1.1 for eight in ten. About a quarter of those were measured as diffusivities, which we multiplied by our own heat capacities. For 19 oxide and nitride films the median was 0.8 too, but that range was 0.5 to 1.6, and it predicted the changes between one laboratory's films no better than assuming none. In–Zn and In–Ga–Zn oxides read 0.45 to 0.75, and no oxide of Hf or Zr could be checked. Other temperatures are nearly unchecked, and the cold values can be much lower still, as Si₃N₄'s was at 100 K.", "at_300_k_w_per_m_k": 0.702, "along_x_y_and_z_at_300_k_w_per_m_k": [0.689, 0.701, 0.714], "by_temperature_w_per_m_k": {"100 K": 0.415, "150 K": 0.534, "200 K": 0.613, "250 K": 0.666, "300 K": 0.702, "400 K": 0.744, "500 K": 0.767, "600 K": 0.78}}, "dielectric_response": {"method": "Perturbation theory in r²SCAN+rVV10 by our DFT code, on a shifted 2×2×2 mesh, with the ions' part from the harmonic modes at Γ. One soft mode can dominate that part in a cell.", "known_error": "These weren't themselves checked against measurements. In 356 oxide cells both constants were a median 2% above those of a method in VASP, whose static constant erred by about 25% against measured oxides. That one was 1.6 to 1.8 times too high for five of nine films with much La or Zr, and only 0.4 to 0.6 of the four highest measured constants, those of Nb₂O₅, SrTa₂O₆, LaLuO₃ and a bismuth borate.", "electronic_dielectric_constant": 4.0, "static_dielectric_constant": 20.1, "mean_born_charges_e": {"Ga": 2.79, "La": 4.06, "O": -2.37}}, "run_times": ["r²SCAN+rVV10 relaxation, perturbation theory with a field and Allen–Feldman sums in our DFT code (100 atoms): 776 s on 16 vCPUs (AMD EPYC)."]}